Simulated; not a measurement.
{"formula": "Na2Ti6O13", "space_group": "C2/m", "property": "Bader charges", "method": {"name": "r²SCAN, with Bader's analysis of the density", "program": "our DFT code", "known_error": "In our tests on over 100 crystals, our DFT code's and VASP's mean charges of an element differed by 0.01 e in the median, and by about 0.3 e at most, in perchlorates, where our DFT code's match a calculation with all the electrons."}, "notes": ["Sites are numbered by element in the order of the structure's list, and are given only where an element's atoms differ by 0.05 e or more.", "A Bader charge is not an oxidation state: in a salt it's usually smaller, and in an alloy it also counts how the atoms share the space.", "Our own script averages the atoms' charges, and gives any maximum of the density on a bond between two like atoms of a non-metal or metalloid to those atoms.", "The remaining notes are on the crystal's structure and ground state.", "In a wide-gap oxide of Ti, V, Nb, Ta, Mo or W, the gap in r²SCAN is typically 0 to 15% below the measured edge of absorption, by our tests."], "structure": {"cell": {"a": 15.103, "b": 3.727, "c": 9.204, "beta": 98.97}, "sites": [["Na", "4i", 0.4618, 0, 0.2667], ["Ti", "4i", 0.1148, 0, 0.0956], ["Ti", "4i", 0.1655, 0, 0.4356], ["Ti", "4i", 0.227, 0, 0.7696], ["O", "2a", 0, 0, 0], ["O", "4i", 0.0699, 0, 0.2917], ["O", "4i", 0.1262, 0, 0.6141], ["O", "4i", 0.1625, 0, 0.9127], ["O", "4i", 0.2407, 0, 0.2464], ["O", "4i", 0.2974, 0, 0.571], ["O", "4i", 0.3557, 0, 0.8819]], "relaxed_in": "r²SCAN", "starting_structure": "a measured one from the Crystallography Open Database"}, "values": {"mean_charges_e": {"Na": 0.91, "Ti": 2.33, "O": -1.21}, "charges_of_unlike_sites_e": {"Ti1": 2.36, "Ti2": 2.31, "Ti3": 2.31, "O1": -1.15, "O2": -1.21, "O3": -1.2, "O4": -1.14, "O5": -1.28, "O6": -1.28, "O7": -1.21}, "mean_basin_volumes_Å3": {"Na": 10.0, "Ti": 7.0, "O": 14.7}}, "ground_state": {"method": "r²SCAN", "program": "our DFT code", "energy_above_hull_meV_per_atom": 0, "magnetic_order": "none"}, "run_times": {"this_property": ["Our DFT code, r²SCAN single point with Bader charges (21 atoms, 150 k-points): 14 s on 16 vCPUs (AMD EPYC)."]}}